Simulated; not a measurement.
{"material": "amorphous Ge₃₁Se₅₂Te₁₇", "family": "infrared chalcogenide glasses", "design": {"base": "Se", "second": "Te", "second_percent": 17, "third": "Ge", "third_percent": 31, "fourth": null, "fourth_percent": 0}, "nominal_atomic_percent": {"Ge": 31.0, "Se": 52.0, "Te": 17.0}, "method": "One cell of this glass, which learned potentials quenched from the melt and DFT then relaxed. One cell's values scatter about the glass's. The melts were cooled under a load, which was chosen to bring six trial glasses near their measured densities. So fast a quench leaves more disorder than a real glass has, and the composition may really crystallise or unmix. VASP then calculated the cells in r²SCAN+rVV10 at one k-point, without spin. A cell counts as relaxed if no force is over 0.15 eV/Å. A learned potential proposes how the ions follow a strain or a field, and directions in which it slides are pinned. That can leave one cell's modulus a fifth too high. The moduli are Voigt's averages, an upper bound. Neighbours are counted within 0.4 Å of the sum of their covalent radii but not across four-membered rings, and their means are over the atoms. The mean bond length averages each kind of bond's median. The formation energy is from the elements' crystals and molecules, whose runs had their own cutoff and k-meshes, with no correction. The electrons' responses are plain r²SCAN's. The spectrum is of independent electrons on a finer mesh, with the empty bands raised by HSE06's shift. Tauc's line is fitted where α is 100,000 to 400,000 per cm. The index is at 1550 nm, from that spectrum alone. The index leaves out the defects' absorption, below the Tauc gap or under 0.25 eV in r²SCAN. A nearly gapless cell's index can be a fifth from the others'.", "check_against_measurements": {"summary": "Against measurements on chalcogenide films and glasses, this method's mean error, and its root-mean-square error in a change, were: density 3% low and 4% (32 cases, and 1 with no value); Young's modulus 14% low and 20% (32 cases); index 7% high and 11% (18 cases); dielectric constant κ 4% high and 24% (8 cases, and 2 with no value); Tauc gap 22% low and 29% (27 cases). Over amorphous materials of all sorts, they were 1% high and 2% for 50 bond lengths, and 1% high and 13% for 53 coordination numbers. Between like materials the Tauc gap did no better than predicting no change. There were too few cases to judge dielectric constant κ. No formation energy or thermal conductivity was compared.", "properties": {"density": {"bar": "met", "least_change_taken_as_resolved": "10%"}, "Young's modulus": {"bar": "missed, with an error in a change of 20%, against a bar of 13% and 44% for predicting no change", "least_change_taken_as_resolved": "22%"}, "refractive index": {"bar": "missed, with an error in a change of 11%, against a bar of 3.5% and 22% for predicting no change", "least_change_taken_as_resolved": "13%"}, "mean bond length": {"bar": "missed, with an error in a change of 2.7% among films, against a bar of 2% and 22% for predicting no change", "least_change_taken_as_resolved": "4%"}, "mean coordination number": {"bar": "missed, with an error in a change of 13% (15% among films), against a bar of 10% and 69% for predicting no change", "least_change_taken_as_resolved": "17%"}}, "failed": {"Tauc gap, between like materials": "an error in a change of 29%, against a bar of 9% and 24% for predicting no change"}}, "atoms_in_the_cell": {"Ge": 31, "Se": 52, "Te": 17}, "density_g_per_cm3": 4.498, "youngs_modulus_gpa": 17.379, "mean_coordination": 2.66, "mean_bond_length_angstrom": 2.447, "formation_energy_ev_per_atom": -0.149, "static_dielectric_constant": 11.616, "refractive_index": 2.746, "tauc_gap_ev": 1.34, "bulk_modulus_gpa": 15.356, "shear_modulus_gpa": 6.626, "electronic_dielectric_constant": 7.486, "hse06_gap_between_levels_at_gamma_ev": 1.243, "failures": [], "structure_from_the_learned_potential": {"cubic_cell_side_angstrom": 14.627, "positions_angstrom": {"Ge": [[3.482, 10.824, 9.13], [12.39, 10.216, 4.689], [10.079, 5.923, 0.939], [9.172, 12.056, 9.718], [3.194, 3.491, 2.756], [9.443, 3.295, 14.08], [9.298, 11.319, 13.283], [10.504, 9.088, 7.66], [10.069, 0.892, 4.205], [5.061, 5.042, 4.53], [11.719, 3.921, 11.25], [14.1, 3.566, 8.606], [12.905, 12.768, 13.731], [12.75, 6.901, 9.718], [13.742, 1.691, 5.516], [0.859, 9.244, 8.82], [5.231, 13.218, 3.462], [1.39, 11.167, 12.22], [4.704, 2.283, 11.623], [0.795, 10.62, 0.801], [12.571, 11.885, 10.317], [2.551, 13.913, 1.418], [11.001, 8.25, 2.702], [7.576, 14.228, 6.337], [4.143, 14.204, 10.394], [1.956, 1.528, 7.538], [7.779, 3.151, 5.919], [10.021, 14.539, 0.441], [3.119, 9.965, 3.546], [3.703, 4.712, 14.059], [7.63, 6.735, 6.625]], "Se": [[5.571, 0.171, 5.209], [1.493, 8.86, 2.275], [8.017, 12.53, 11.748], [0.104, 5.681, 9.461], [0.978, 2.19, 9.727], [12.826, 7.93, 4.17], [9.671, 9.687, 9.817], [11.593, 10.951, 12.639], [5.057, 14.172, 1.341], [9.009, 12.418, 0.744], [0.011, 9.499, 13.546], [9.281, 13.371, 4.956], [6.236, 7.071, 4.697], [5.155, 9.811, 2.315], [3.409, 14.179, 8.196], [11.393, 2.034, 5.786], [8.204, 1.43, 0.26], [13.692, 8.967, 10.37], [11.799, 3.157, 9.005], [10.51, 10.488, 3.232], [2.63, 11.825, 14.498], [1.287, 11.58, 8.592], [6.226, 0.724, 10.75], [9.31, 6.65, 3.04], [14.107, 11.753, 4.435], [2.872, 0.819, 12.01], [5.473, 3.618, 6.347], [9.767, 2.701, 11.816], [8.252, 5.35, 14.174], [2.923, 8.609, 9.85], [11.722, 7.035, 7.588], [2.757, 5.394, 4.161], [5.565, 3.3, 13.542], [9.188, 4.96, 6.541], [4.326, 3.966, 9.94], [0.092, 14.624, 6.786], [4.454, 11.918, 11.026], [11.856, 10.852, 6.931], [2.132, 3.39, 0.687], [6.519, 6.975, 8.746], [11.529, 0.098, 13.291], [14.341, 13.171, 11.821], [5.539, 3.825, 2.52], [14.464, 3.84, 6.275], [11.267, 3.874, 0.851], [11.491, 7.786, 0.41], [8.283, 2.386, 3.697], [11.433, 0.383, 2.346], [8.226, 1.514, 7.567], [10.905, 13.577, 9.469], [8.747, 8.787, 6.09], [11.19, 6.257, 11.383]], "Te": [[6.813, 11.163, 3.702], [8.466, 8.847, 13.671], [14.566, 1.528, 3.039], [6.331, 8.67, 11.965], [13.732, 3.247, 12.767], [14.575, 5.777, 13.406], [3.228, 8.566, 5.848], [2.705, 12.519, 3.971], [2.304, 5.398, 11.982], [13.665, 12.288, 1.771], [6.954, 12.615, 8.305], [4.166, 8.661, 13.668], [2.476, 1.402, 4.118], [6.813, 4.754, 9.891], [5.102, 10.611, 7.056], [4.811, 6.658, 0.771], [0.541, 8.168, 6.473]]}}, "structure_relaxed_by_dft": {"cubic_cell_side_angstrom": 14.656, "positions_angstrom": {"Ge": [[3.489, 10.913, 9.165], [12.453, 10.262, 4.7], [10.071, 5.913, 0.99], [9.172, 12.056, 9.703], [3.184, 3.542, 2.712], [9.431, 3.284, 14.135], [9.304, 11.31, 13.262], [10.559, 9.102, 7.665], [10.073, 0.807, 4.251], [5.11, 5.045, 4.538], [11.753, 3.948, 11.29], [14.08, 3.531, 8.578], [12.948, 12.802, 13.781], [12.81, 6.918, 9.738], [13.751, 1.617, 5.507], [0.868, 9.294, 8.815], [5.254, 13.273, 3.434], [1.303, 11.09, 12.23], [4.699, 2.351, 11.696], [0.778, 10.671, 0.802], [12.531, 11.869, 10.364], [2.574, 13.98, 1.41], [11.08, 8.263, 2.713], [7.452, 14.281, 6.329], [4.128, 14.292, 10.465], [2.101, 1.693, 7.513], [7.859, 3.148, 5.952], [9.974, 14.535, 0.414], [3.168, 9.943, 3.574], [3.68, 4.859, 14.082], [7.71, 6.696, 6.679]], "Se": [[5.471, 0.228, 5.193], [1.539, 8.914, 2.235], [7.991, 12.498, 11.728], [0.098, 5.647, 9.453], [0.907, 2.12, 9.674], [12.93, 7.982, 4.166], [9.689, 9.693, 9.81], [11.611, 10.942, 12.725], [5.073, 14.21, 1.303], [8.982, 12.397, 0.707], [14.583, 9.481, 13.643], [9.071, 13.345, 4.897], [6.283, 7.07, 4.758], [5.232, 9.784, 2.394], [3.46, 14.267, 8.248], [11.456, 1.264, 6.112], [8.158, 1.396, 0.205], [13.768, 8.987, 10.405], [11.776, 3.19, 9.031], [10.587, 10.506, 3.237], [2.557, 11.864, 14.395], [1.303, 11.629, 8.541], [6.234, 0.728, 10.917], [9.357, 6.693, 3.094], [14.112, 11.869, 4.458], [2.852, 0.894, 12.062], [5.56, 3.63, 6.371], [9.801, 2.716, 11.866], [8.221, 5.327, 14.283], [2.957, 8.667, 9.806], [11.829, 7.084, 7.591], [2.788, 5.385, 4.219], [5.516, 3.368, 13.636], [9.292, 4.927, 6.567], [4.39, 3.952, 9.926], [0.346, 0.032, 6.659], [4.364, 11.997, 11.109], [11.869, 10.905, 6.935], [2.067, 3.567, 0.672], [6.765, 6.889, 8.897], [11.525, 0.072, 13.329], [14.318, 13.176, 11.796], [5.546, 3.834, 2.516], [14.312, 3.827, 6.231], [11.219, 3.84, 0.943], [11.52, 7.749, 0.421], [8.388, 2.412, 3.735], [11.38, 0.286, 2.36], [8.256, 1.465, 7.58], [10.877, 13.617, 9.515], [8.809, 8.757, 6.101], [11.204, 6.285, 11.369]], "Te": [[6.849, 11.245, 3.729], [8.562, 8.806, 13.486], [14.455, 1.649, 2.985], [6.349, 8.651, 11.895], [13.742, 3.339, 12.834], [14.598, 5.897, 13.365], [3.263, 8.581, 5.909], [2.765, 12.519, 3.965], [2.311, 5.539, 11.991], [13.697, 12.344, 1.804], [6.883, 12.721, 8.381], [4.281, 8.815, 13.707], [2.377, 1.4, 3.952], [6.932, 4.583, 9.871], [5.149, 10.745, 7.115], [4.836, 6.773, 0.768], [0.568, 8.188, 6.479]]}}, "run_times": ["melt and quench on a learned NEP in LAMMPS, and an anneal on PET-MAD-S 1.6, 6 runs (100 atoms): 900 to 1,149 s each on 4 vCPUs (AMD EPYC).", "r²SCAN+rVV10 relaxation in VASP, 6 runs (100 atoms): 387 to 1,464 s each on 16 vCPUs (AMD EPYC, Intel Xeon).", "r²SCAN response to a field in VASP, 4 runs (100 atoms): 1,895 to 2,619 s each on 16 vCPUs (AMD EPYC, Intel Xeon).", "r²SCAN+rVV10 force constants in VASP, 4 runs (100 atoms): 375 to 972 s each on 16 vCPUs (AMD EPYC, Intel Xeon).", "r²SCAN+rVV10 elastic constants in VASP, 6 runs (100 atoms): 703 to 1,572 s each on 16 vCPUs (AMD EPYC, Intel Xeon).", "HSE06 levels in VASP, 4 runs (100 atoms): 200 to 372 s each on 16 vCPUs (AMD EPYC, Intel Xeon).", "r²SCAN optical spectrum in VASP, 4 runs (100 atoms): 426 to 1,044 s each on 16 vCPUs (AMD EPYC, Intel Xeon)."]}